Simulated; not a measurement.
{"formula": "Al8SbAs7", "space_group": "F-43m", "property": "point defect", "of": {"defect": "Si on Al's site", "site": ["Al", "16e", 0.13, 0.13, 0.13]}, "method": {"name": "HSE06 supercell at one k-point, with the atoms relaxed from where r²SCAN left them after a search in PBEsol, and corrected for its size, with r²SCAN's changes of energy in a larger supercell of 128 atoms", "program": "VASP 6.6.1, with our DFT code for the band gap and the permittivities, and pydefect 0.10.1 for the correction", "known_error": "Twenty donors' levels were 0.13 eV from measured ones on average, but the eight deeper than 0.1 eV were 0.3 off and the worst 1.2; those tests had no larger supercell and no relaxation in the hybrid."}, "notes": ["A DX centre isn't ruled out, since the search has missed that deep state of charge −1 in other such donors. Only the nearest neighbours are listed, so longer bonds may be left out. An element's sites are numbered in the order in which the structure lists them.", "A shallow level's depth isn't the hybrid's own, since the model takes its mass and permittivity from the study in r²SCAN.", "The remaining notes are on the crystal's structure and ground state.", "The gap in r²SCAN is typically 20 to 30% too narrow, by our tests.", "With spin–orbit coupling a gap in r²SCAN is usually too narrow, so it needn't be nearer the real one than the gap without."], "caution": "Some of these results are doubtful; see the notes after them.", "structure": {"cell": {"a": 11.485}, "sites": [["Al", "16e", 0.13, 0.13, 0.13], ["Al", "16e", 0.6246, 0.6246, 0.6246], ["Sb", "4a", 0, 0, 0], ["As", "4b", 0.5, 0.5, 0.5], ["As", "24g", 0.5004, 0.25, 0.25]], "relaxed_in": "r²SCAN", "starting_structure": "an ordered model of a disordered alloy, made by putting other elements into a structure from the Materials Project or the Crystallography Open Database and relaxing it with the learned potential PET-OMat"}, "values": {"host_band_gap_eV": 1.69, "stable_charges": [1, 0], "transition_levels": [{"charges": "+1/0", "above_valence_band_eV": 1.66, "below_conduction_band_eV": 0.04, "kind": "shallow donor"}]}, "ground_state": {"method": "r²SCAN", "program": "our DFT code", "energy_above_hull_meV_per_atom": 20, "magnetic_order": "none"}, "notes_on_the_results": {"notes": ["Charges from +1 to −1 were calculated, in a supercell of 64 atoms whose images lie 11.5 Å apart. There, at one mean-value k-point, away from Γ, VASP relaxed 20 defect structures with PBEsol, and then, with r²SCAN, the best at each charge that the defect held. A relaxation stops, often at its first step in the second functional, once it is predicted to gain under 4 meV more in the first or 8 meV in the second, and that gain is counted. One that runs out of steps may have up to 50 meV left. The size correction (after Kumagai and Oba) uses a static permittivity of 10.5. Each of two sites of Al had its own search through the charges. The numbers here are for the site Al1, on which the defect costs least in r²SCAN, to within 0.05 eV, at a charge of +1.", "VASP then relaxed the perfect cell and three of the defect's structures in HSE06, on the same lattice. The perfect cell's atoms moved by up to 0.01 Å, which gained 0.01 eV, and the defect's structures were given the same moves beforehand. The valence-band top is the perfect cell's highest level, moved by r²SCAN's step from its k-point to the true top. The gap of 1.69 eV is HSE06's by our DFT code on r²SCAN's structure, plus the 0.04 eV by which relaxing widened it at the cell's k-point. These values leave out spin–orbit coupling, which narrows the ground state's gap by 0.12 eV.", "With r²SCAN, VASP also relaxed the states that are stable or nearly so in a larger supercell, of 128 atoms whose images lie 16.2 Å apart, and corrected them likewise. That changed their energies by +0.01 eV at +1. HSE06 wasn't run in that cell, and its energies at those charges are given the same changes.", "As the Fermi level rises through the gap, the defect's charge goes from +1 to 0. (+1/0) is shallow: no deeper state of its electron was found, and a hydrogen-like model with a calculated band mass of 0.28 free-electron masses binds it by roughly 0.035 eV. No negative state was found to be stable in the gap (though the crossing (+1/−1) lies only 0.25 eV inside the conduction band).", "Counting from the valence-band top, the study from r²SCAN's energies, in HSE06's gap of 1.65 eV on r²SCAN's structure, has (+1/0) shallow, about 0.035 eV from the conduction-band bottom by a hydrogen-like model.", "At a charge of +1, it has 3 As at 2.40 Å and 1 Sb at 2.53 Å, where Al had 3 As at 2.46 Å and 1 Sb at 2.58 Å.", "At a charge of −1 it can rearrange, but the best such structure that was found misses being stable by 0.53 eV where it comes nearest: it has 3 As at 2.41 Å and 1 Al at 2.92 Å, where Al had 3 As at 2.46 Å and 1 Sb at 2.58 Å, and lies 1.2 Å off the site.", "In HSE06 some of the charge is in a band at a charge of 0, so that state is left out.", "The defect's own relaxation in HSE06 gained 0.00 eV at +1 and 0.01 eV at −1.", "The levels on the other site are only for information, and are from r²SCAN's energies in the first supercell, counted from HSE06's valence-band top. On Al2 it costs 0.40 eV more in mid-gap, and has (+1/0) shallow, about 0.035 eV from the conduction-band bottom by a hydrogen-like model.", "These further numbers aren't settled. A state at a charge of 0 isn't counted, since some of the charge is in a band. If it is counted, then by HSE06's own states, at +1, 0 and −1, (+1/0) lies 0.16 eV inside the conduction band. The energy of so spread an electron depends on the cell. At its one k-point, the perfect crystal's lowest empty level lies 0.51 eV above the conduction-band bottom, and the electron gains up to 0.09 eV by exchange with itself."]}, "run_times": {"this_property": ["Our DFT code, r²SCAN single point (16 atoms, 3×3×3 k-mesh): 7 s on 4 vCPUs (AMD EPYC).", "Our DFT code, HSE06 single point (16 atoms, 4×4×4 k-mesh): 30 s on 16 vCPUs (AMD EPYC).", "Our DFT code, r²SCAN single point with band energies (16 atoms, 4×4×4 k-mesh, bands at 4 k-points): 11 s on 4 vCPUs (AMD EPYC).", "Our DFT code, r²SCAN DFPT Γ-point phonons, permittivity and Born charges with their ground state (16 atoms, 4×4×4 k-mesh, 4×4×4 k-mesh for the density and further k-points of its own for the field's response): 36 s on 16 vCPUs (AMD EPYC).", "pydefect, finite-size charge corrections, 21 runs: 2 to 3 s each on 4 vCPUs (Intel Xeon), summing to 45 s.", "Its runs, timed or not, include those on the perfect crystal, and the semilocal search for the defect's structures."]}}